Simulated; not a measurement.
{"formula": "Ca3PdAl3", "space_group": "C2/m", "property": "plasma frequency and Fermi velocity", "method": {"name": "r²SCAN", "program": "The DFT code and BoltzTraP2 26.3.1", "known_error": "In our tests on 28 metals, its plasma frequencies missed the measured ones by 13% in the median and were mostly too high, most of all in the magnets Fe and FeSn, at 1.7 and 2.6 times the measured."}, "notes": ["BoltzTraP2 interpolated the bands from 3727 irreducible k-points. The sums over the Fermi surface are at 300 K, without spin–orbit coupling. The plasma frequency is Drude's, unscreened. All electrons are taken to have one mean free path λ, which isn't calculated. Correlations that make electrons heavier are left out."], "structure": {"cell": {"a": 11.526, "b": 4.123, "c": 15.475, "beta": 108.1}, "sites": [["Ca", "4i", 0.0089, 0, 0.3864], ["Ca", "4i", 0.1177, 0, 0.9227], ["Ca", "4i", 0.2467, 0, 0.2346], ["Pd", "4i", 0.2775, 0, 0.6193], ["Al", "4i", 0.3146, 0, 0.4631], ["Al", "4i", 0.4031, 0, 0.9224], ["Al", "4i", 0.4638, 0, 0.7655]], "relaxed_in": "r²SCAN", "starting_structure": "a calculated one from the Alexandria database"}, "values": {"plasma_frequency_eV": 3.58, "rms_fermi_velocity_1e5_m_per_s": 4.78, "resistivity_times_mean_free_path_1e-16_ohm_m2": 20.4, "lowest_plasma_frequency_eV": 2.18, "highest_plasma_frequency_eV": 5.25, "resistivity_times_mean_free_path_along_best_axis_1e-16_ohm_m2": 10.5, "resistivity_times_mean_free_path_along_worst_axis_1e-16_ohm_m2": 42.1}, "ground_state": {"method": "r²SCAN", "program": "dft", "energy_above_hull_meV_per_atom": 66, "magnetic_order": "none"}, "notes_on_the_results": {"notes": ["The plasma frequency is 5.25 eV along b, 2.45 at 18° from [101] and 2.18 along [10−1], with a root mean square of 3.58. On their own k-mesh, these sums have 0.54 states per eV and atom at the Fermi level.", "The resistivity times λ is 10.5 × 10⁻¹⁶ Ω m² along b, 35.7 at 19° from [101] and 42.1 at 2° from [10−1], with a harmonic mean of 20.4."]}, "run_times": {"this_property": ["r²SCAN single point with band energies, 12 runs (14 atoms, 144 k-points): from 10 s (bands at 64 k-points) to 51 s (bands at 1,243 k-points) on 16 vCPUs, summing to 6.6 min.", "BoltzTraP2, band interpolation and Boltzmann transport, 4 runs (14 atoms, 10 bands): from 2 s (64 irreducible k-points) to 14 s (1,594 irreducible k-points) on 4 vCPUs (AMD EPYC), summing to 22 s.", "BoltzTraP2, band interpolation and Boltzmann transport (14 atoms, 10 bands, 3,727 irreducible k-points): 79 s on 32 vCPUs (AMD EPYC).", "Together these used 2.5 vCPU-hours."]}}